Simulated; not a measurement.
{"formula": "Fe2RhPt4Cu", "space_group": "P4mm", "property": "magnetic ground state among collinear orders", "method": {"name": "r²SCAN", "program": "dft", "known_error": "On metals of V to Ni other than oxides and halides in our tests, it told rightly whether a magnet has a net moment or is an antiferromagnet in 82 of 96, made strong magnets' net moments 14% too large on average, and gave moments to 13 of 22 that have no magnetic order. Its competing phases and elements may have used any of our builds. Put on one zero, their energies agreed within 0.13 meV per atom in nine of ten, but about one magnetic run in fifty ended in another state."}, "notes": ["The moments are spins alone, and a site's is that within a sphere whose radius is about 0.4 of its atom's shortest bond.", "A label such as Fe1 counts that element's sites, in the structure's order.", "The values with spin–orbit coupling rest on a further run, with no atom moved and the spins started along c. All the others leave it out.", "Moments that are too large can reverse the polarisation's sign, as they do in iron.", "r²SCAN puts the magnetic metals Cr, Fe and Co too low in energy beside many of their compounds, so one that has been made can seem unstable, most of all where that element is among its competing phases.", "In our tests r²SCAN made most magnetic metals' net moments too large, a few by over half. A weak moment can be several times too large, and even a large one may not be real.", "The magnetic orders were compared without spin–orbit coupling, which is strong on Rh, and can change which is lowest."], "caution": "Some of these results are doubtful; see the notes after them.", "values": {"magnetic_order": "ferromagnetic", "kind_of_order_is_decided_in_this_method": true, "net_moment_μB_per_formula_unit": 8.87, "magnetisation_T": 0.92, "site_moments_μB": {"Fe1": 3.31, "Fe2": 3.31, "Rh": 1.04, "Pt1": 0.4, "Pt2": 0.46, "Pt3": 0.34, "Pt4": 0.28, "Cu": 0.05}, "spin_polarisation_at_fermi_level_percent": -32, "with_spin_orbit": {"sizes_of_spin_moments_μB": {"Fe": 3.29, "Rh": 0.94, "Pt": {"from": 0.27, "to": 0.43}}, "net_spin_moment_μB_per_formula_unit": 8.66}, "without_it_on_the_same_k_points": {"sizes_of_spin_moments_μB": {"Fe": 3.3, "Rh": 1.0, "Pt": {"from": 0.28, "to": 0.45}}, "net_spin_moment_μB_per_formula_unit": 8.81}, "list_of_orders": [{"order": "parallel spins", "energy_meV_per_magnetic_atom": 0}, {"order": "spins opposed in none of the Fe1–Fe1 pairs at 2.73 Å, none of the Fe2–Fe2 pairs at 2.73 Å, none of the Fe1–Fe2 pairs at 3.73 Å and all at 11.25 Å", "energy_meV_per_magnetic_atom": 18.0}, {"order": "spins opposed in none of the Fe1–Fe1 pairs at 2.73 Å, none of the Fe2–Fe2 pairs at 2.73 Å, all of the Fe1–Fe2 pairs at 3.73 Å and none at 11.25 Å", "energy_meV_per_magnetic_atom": 18.5}, {"order": "spins opposed in all of the Fe1–Fe1 pairs at 2.73 Å, none of the Fe2–Fe2 pairs at 2.73 Å, half of the Fe1–Fe2 pairs at 3.73 Å and half at 11.25 Å", "energy_meV_per_magnetic_atom": 89}]}, "structure": {"cell": {"a": 2.734, "c": 14.985}, "sites": [["Fe", "1a", 0, 0, 0], ["Fe", "1a", 0, 0, 0.249], ["Rh", "1a", 0, 0, 0.5067], ["Pt", "1b", 0.5, 0.5, 0.1246], ["Pt", "1b", 0.5, 0.5, 0.3722], ["Pt", "1b", 0.5, 0.5, 0.6357], ["Pt", "1b", 0.5, 0.5, 0.8788], ["Cu", "1a", 0, 0, 0.7563]], "relaxed_in": "r²SCAN", "starting_structure": "a calculated one, made by putting other elements into a structure from the Materials Project or the Crystallography Open Database and relaxing it with the learned potential PET-OMat"}, "ground_state": {"method": "r²SCAN", "program": "dft", "energy_above_hull_meV_per_atom": 67}, "notes_on_the_results": {"notes": ["By their coarse meshes of k-points, the list's energies can be several meV off.", "The polarisation is averaged over about 0.1 eV, and is negative since it favours the minority spin.", "This is the lowest state found from 17 collinear starts. The list's distances and energies, per Fe, are from rougher runs with fewer k-points, on the structure relaxed from parallel spins. With the full k-points, and relaxed only where that promised a gain, the best other state lies 11.8 meV per Fe higher. The list leaves out further states, from +30 up."]}}